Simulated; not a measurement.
{"material": "amorphous SiO₂/largely crystalline HfO₂ with an oxide layer of 75% Ta and 25% Gd", "family": "dipole layers between amorphous silica and largely crystalline hafnia", "design": {"dopant": "Gd", "codopant": "Ta", "share": 75}, "added_cations_1e14_per_cm2": {"Gd": 1.81, "Ta": 5.44}, "method": "Learned potentials made this structure. NEP89 quenched the two films, and PET-MAD relaxed them, and then, with every mass set to 25 u, melted the middle of the stack at 5000 K, held it at 3200 K for 4.5 ps, cooled it to 1400 K in 9 ps and then to 100 K, and relaxed it. r²SCAN in VASP at 420 eV (PAW, Γ point, dipole correction) then relaxed it for up to 12 steps, towards 0.12 eV/Å. Atoms tagged 0 stayed where the potentials put them, and those tagged 2 moved as one body. A threshold shift is the vacuum step of a blank, which is the same stack with a layer of HfO₂, less this stack's. The learned potential is poor for open 4f shells, so it melted Y in place of Gd, and only the DFT relaxation tells the two apart. There Gd is trivalent, with its 4f electrons held in the core, so their levels are left out of the gap. Our DFT code has no PAW file of Eu, Gd or Yb with 4f in the core, so VASP calculated these cells. The undoped ones are our DFT code's.", "check_against_measurements": "This method missed its check: for six elements, differences between mean shifts were 0.32 V off, where 0.25 was allowed and predicting no change gives 0.44. That supports a large change's direction, and not its size. The other quantities are unchecked. Measured with Gd alone, in other stacks: about −0.35 V from a cap of unknown dose, though +0.11 V without the gate's silicon overlayer (Caraveo-Frescas et al., Applied Physics Letters, 2012).", "limits": "There is no silicon channel, gate metal or fixed charge, and the layer was put at the interface by hand. The potentials have no explicit long-range electrostatics. PET-MAD's energies favour large dipoles more than r²SCAN's do, so it probably exaggerates differences between layers. The slab's free faces can set its gap. The melt's height is fixed by an assumed volume for each oxide, which the added thickness mostly repeats.", "note": "This is one small glass. Its step scatters from glass to glass by 0.6 to 1.2 V, depending on the layer, so only the mean of many is a prediction. A state's shares are of its weight inside VASP's PAW spheres, and another division would give other shares.", "zero_of_the_shifts": "The blank only adds HfO₂ to HfO₂, which should shift nothing, yet its vacuum step lies 0.26 ± 0.05 V from that of the stack with no layer, for an unknown cause. So the zero of these shifts is unsure by about that much, and those from the blank were mostly more negative than the measured ones. This layer's mean shift is negative from the blank and positive from the stack with no layer, so the calculation doesn't show which way it moves a threshold.", "threshold_shift_of_all_cells_V": {"mean": -0.2, "standard_error": 0.069, "cells": 125, "mean_from_the_stack_with_no_layer": 0.067}, "r2SCAN": {"vacuum_step_hafnia_less_silica_eV": -1.031, "slab_gap_eV": 3.988, "highest_filled_state_shares": {"O": 0.93, "Si": 0.0, "Hf": 0.06, "Ta": 0.01, "Gd": 0.0}, "lowest_empty_state_shares": {"O": 0.13, "Si": 0.01, "Hf": 0.08, "Ta": 0.74, "Gd": 0.04}, "threshold_shift_V": -0.577, "largest_force_left_eV_per_angstrom": 0.185, "dopants": {"Gd": {"effective_coordination_number": 5.64, "oxygen_bond_angstrom": 2.357, "share_of_its_oxygens_on_Si": 0.31, "share_of_its_oxygens_on_Hf": 0.69}, "Ta": {"effective_coordination_number": 4.51, "oxygen_bond_angstrom": 1.919, "share_of_its_oxygens_on_Si": 0.3, "share_of_its_oxygens_on_Hf": 0.59}}, "Si_O_Si_bridges": 42, "oxygens_on_one_Si": 13, "O_O_bonds": 0}, "structure_from_the_learned_potentials": {"cell_angstrom": [10.5, 10.5, 30.0], "elements": "O O O Si O Si O Si O O O Si Si O Si O Si O O Si O O O Si Si O O O Si Si O Si O Si O Si O Si O Si O O Si O Si O O O O Si O O O O O O O O O O Si O Si O Si O O O O O Si O Hf Hf O Hf O O O O O O Hf O Hf Hf O Hf O Hf O O O O O Hf Hf Hf O O Hf O Hf O O O O Hf Hf O O O Hf O O O Hf O O Hf O O O Hf O O O O O O Hf O Hf O O O Hf O O Hf O O Hf O O O O O O Ta O O Ta Ta O Gd Ta O Gd Ta O O O O O O O Ta O O", "tags": "11101001101000111110100100000011100101010110010010110101001111001000111022211212212212111122111211121212112121212212112221222121211121221212122111111111111111111111111111", "positions_angstrom": [[2.484, 5.44, 10.004], [4.409, 9.358, 11.999], [6.164, 8.73, 10.034], [3.048, 6.274, 8.692], [1.654, 3.705, 14.323], [3.704, 4.766, 6.227], [3.866, 1.414, 7.738], [5.542, 9.89, 10.994], [6.654, 0.183, 14.178], [5.513, 8.206, 5.613], [6.702, 5.212, 12.454], [8.765, 9.824, 6.545], [5.03, 0.634, 8.554], [2.208, 0.648, 5.789], [9.988, 8.899, 13.373], [4.609, 0.345, 10.046], [5.674, 7.402, 9.232], [0.056, 6.072, 10.453], [8.873, 1.884, 9.953], [8.962, 6.721, 6.736], [8.123, 3.433, 18.427], [8.94, 5.704, 8.016], [10.147, 10.12, 5.701], [2.471, 5.073, 13.759], [7.987, 1.631, 8.532], [7.657, 6.452, 5.766], [0.04, 3.918, 9.173], [5.44, 9.821, 7.663], [5.764, 9.775, 6.056], [8.961, 4.293, 8.813], [8.602, 9.479, 12.798], [7.28, 5.709, 11.012], [1.965, 9.506, 10.574], [3.611, 1.467, 6.137], [2.461, 5.691, 5.624], [4.998, 3.304, 15.907], [8.666, 0.412, 7.735], [7.757, 0.359, 12.939], [1.766, 6.825, 7.871], [0.826, 9.877, 9.446], [6.324, 6.992, 7.81], [8.063, 4.537, 10.168], [1.196, 5.014, 10.923], [6.371, 1.542, 8.605], [6.106, 6.777, 6.204], [9.486, 1.407, 19.837], [8.414, 3.063, 7.883], [5.112, 5.533, 5.801], [0.638, 3.293, 11.325], [1.471, 6.856, 6.262], [5.946, 6.149, 10.206], [8.884, 1.502, 13.114], [4.819, 0.511, 5.461], [4.386, 7.172, 16.895], [8.879, 8.308, 7.141], [2.325, 9.064, 16.417], [3.632, 4.993, 7.848], [3.628, 3.132, 5.815], [1.644, 5.396, 12.413], [10.144, 8.767, 9.864], [9.839, 7.461, 10.862], [3.457, 3.782, 16.329], [1.202, 9.896, 6.207], [1.726, 8.403, 5.728], [5.658, 5.11, 13.725], [1.096, 9.805, 7.812], [4.09, 7.516, 8.891], [7.354, 10.024, 5.728], [4.059, 4.999, 13.325], [10.469, 7.784, 12.32], [10.443, 2.436, 10.044], [10.402, 6.494, 5.995], [4.274, 9.425, 24.105], [9.53, 9.42, 24.117], [5.42, 0.672, 24.539], [8.113, 5.775, 20.304], [1.605, 1.359, 15.98], [0.494, 2.42, 22.721], [8.235, 5.694, 16.384], [5.746, 5.924, 22.72], [5.416, 4.175, 24.534], [4.071, 4.266, 19.572], [4.27, 5.921, 24.105], [8.276, 2.42, 22.534], [2.26, 7.066, 16.63], [1.612, 0.672, 23.003], [6.822, 4.287, 20.799], [9.358, 1.445, 17.724], [5.595, 4.746, 16.764], [5.877, 4.102, 18.649], [0.497, 9.422, 22.722], [8.272, 5.924, 22.534], [4.374, 0.524, 20.594], [0.51, 0.096, 18.132], [4.458, 7.2, 20.487], [1.606, 7.671, 22.999], [0.399, 2.79, 20.31], [3.49, 2.257, 20.394], [7.424, 7.612, 20.867], [2.98, 0.677, 24.478], [3.821, 9.061, 20.518], [0.174, 7.666, 24.532], [3.01, 5.916, 20.296], [5.416, 7.672, 24.536], [9.678, 8.304, 14.824], [7.494, 0.709, 18.42], [8.234, 0.672, 24.496], [5.453, 0.737, 18.481], [4.271, 2.421, 24.107], [0.667, 5.184, 16.693], [3.019, 5.918, 22.516], [9.734, 2.96, 16.344], [1.608, 4.17, 23.0], [3.025, 9.433, 22.518], [5.745, 2.358, 19.716], [5.752, 9.425, 22.726], [7.811, 2.429, 20.375], [9.346, 3.955, 20.762], [2.977, 4.173, 24.474], [9.528, 2.418, 24.117], [0.491, 5.919, 22.717], [0.251, 7.785, 17.118], [8.231, 7.673, 24.491], [6.862, 4.173, 23.016], [0.173, 4.169, 24.535], [5.702, 9.332, 19.306], [3.024, 2.42, 22.516], [8.994, 8.839, 18.725], [2.977, 7.674, 24.468], [9.575, 5.893, 18.934], [7.55, 9.419, 20.001], [6.724, 5.976, 18.659], [9.526, 5.918, 24.116], [7.163, 0.612, 21.009], [8.23, 4.171, 24.49], [8.28, 9.43, 22.535], [1.569, 3.365, 16.44], [0.178, 0.669, 24.538], [2.154, 6.531, 18.592], [6.866, 0.673, 23.02], [1.838, 7.662, 20.936], [5.75, 2.422, 22.727], [6.861, 7.673, 23.017], [1.722, 1.259, 20.786], [2.337, 6.274, 14.825], [4.428, 1.914, 14.975], [7.272, 8.188, 16.613], [0.696, 2.969, 18.365], [8.272, 7.024, 11.031], [4.903, 0.18, 14.932], [5.909, 3.761, 14.581], [3.334, 1.472, 18.395], [9.11, 8.666, 16.628], [2.57, 10.012, 12.363], [2.408, 1.272, 12.349], [0.645, 8.271, 19.203], [2.208, 0.14, 17.399], [9.12, 10.485, 16.336], [0.514, 1.886, 13.527], [6.121, 6.611, 16.627], [0.738, 10.004, 13.311], [1.878, 4.101, 20.889], [5.949, 6.384, 14.723], [2.637, 9.387, 18.994], [3.413, 9.889, 14.163], [6.73, 0.293, 11.638], [4.789, 10.307, 16.734], [9.404, 4.744, 17.35], [0.687, 1.025, 9.723], [5.671, 2.447, 17.164]]}, "structure_after_r2SCAN": {"cell_angstrom": [10.5, 10.5, 30.0], "elements": "O O O Si O Si O Si O O O Si Si O Si O Si O O Si O O O Si Si O O O Si Si O Si O Si O Si O Si O Si O O Si O Si O O O O Si O O O O O O O O O O Si O Si O Si O O O O O Si O Hf Hf O Hf O O O O O O Hf O Hf Hf O Hf O Hf O O O O O Hf Hf Hf O O Hf O Hf O O O O Hf Hf O O O Hf O O O Hf O O Hf O O O Hf O O O O O O Hf O Hf O O O Hf O O Hf O O Hf O O O O O O Ta O O Ta Ta O Gd Ta O Gd Ta O O O O O O O Ta O O", "tags": "11101001101000111110100100000011100101010110010010110101001111001000111022211212212212111122111211121212112121212212112221222121211121221212122111111111111111111111111111", "positions_angstrom": [[2.524, 5.434, 9.999], [4.481, 9.315, 11.976], [6.208, 8.75, 9.988], [3.048, 6.274, 8.692], [1.976, 3.717, 14.356], [3.704, 4.766, 6.227], [3.866, 1.414, 7.738], [5.614, 9.884, 10.994], [6.865, 0.168, 14.185], [5.513, 8.206, 5.613], [6.897, 5.263, 12.428], [8.765, 9.824, 6.545], [5.03, 0.634, 8.554], [2.208, 0.648, 5.789], [10.155, 8.882, 13.341], [4.668, 0.361, 10.07], [5.681, 7.417, 9.227], [0.122, 6.036, 10.49], [8.883, 1.89, 9.955], [8.962, 6.721, 6.736], [8.558, 3.431, 18.287], [8.94, 5.704, 8.016], [10.147, 10.12, 5.701], [2.715, 5.078, 13.718], [7.987, 1.631, 8.532], [7.657, 6.452, 5.766], [0.04, 3.918, 9.173], [5.44, 9.821, 7.663], [5.764, 9.775, 6.056], [8.961, 4.293, 8.813], [8.772, 9.479, 12.781], [7.369, 5.765, 10.974], [2.034, 9.572, 10.564], [3.611, 1.467, 6.137], [2.461, 5.691, 5.624], [5.366, 3.361, 15.874], [8.666, 0.412, 7.735], [7.908, 0.347, 12.907], [1.766, 6.825, 7.871], [0.875, 9.908, 9.447], [6.324, 6.992, 7.81], [8.087, 4.547, 10.161], [1.27, 4.983, 10.955], [6.371, 1.542, 8.605], [6.106, 6.777, 6.204], [9.927, 1.424, 19.75], [8.414, 3.063, 7.883], [5.112, 5.533, 5.801], [0.697, 3.325, 11.306], [1.471, 6.856, 6.262], [6.0, 6.19, 10.22], [9.015, 1.504, 13.096], [4.819, 0.511, 5.461], [4.717, 7.167, 16.849], [8.879, 8.308, 7.141], [2.664, 9.028, 16.384], [3.632, 4.993, 7.848], [3.628, 3.132, 5.815], [1.808, 5.358, 12.417], [10.228, 8.762, 9.841], [9.944, 7.46, 10.833], [3.857, 3.918, 16.304], [1.202, 9.896, 6.207], [1.726, 8.403, 5.728], [5.885, 5.147, 13.692], [1.096, 9.805, 7.812], [4.09, 7.516, 8.891], [7.354, 10.024, 5.728], [4.3, 5.006, 13.278], [10.631, 7.799, 12.262], [10.458, 2.455, 10.06], [10.402, 6.494, 5.995], [4.784, 9.467, 23.98], [10.041, 9.462, 23.992], [5.93, 0.714, 24.414], [8.562, 5.822, 20.196], [1.998, 1.366, 15.933], [1.004, 2.462, 22.596], [8.683, 5.748, 16.279], [6.256, 5.966, 22.595], [5.927, 4.217, 24.409], [4.53, 4.326, 19.491], [4.78, 5.963, 23.98], [8.786, 2.462, 22.409], [2.574, 7.034, 16.555], [2.122, 0.714, 22.878], [7.299, 4.321, 20.691], [9.822, 1.438, 17.639], [6.05, 4.771, 16.711], [6.321, 4.143, 18.588], [1.007, 9.464, 22.597], [8.782, 5.966, 22.409], [4.829, 0.572, 20.417], [0.954, 0.105, 18.076], [4.92, 7.222, 20.317], [2.116, 7.713, 22.874], [0.838, 2.794, 20.234], [3.945, 2.323, 20.278], [7.895, 7.658, 20.775], [3.49, 0.719, 24.353], [4.309, 9.088, 20.415], [0.684, 7.708, 24.407], [3.455, 5.966, 20.19], [5.926, 7.714, 24.411], [9.89, 8.223, 14.767], [7.921, 0.758, 18.339], [8.745, 0.714, 24.371], [5.88, 0.786, 18.424], [4.781, 2.463, 23.982], [1.113, 5.172, 16.652], [3.529, 5.96, 22.391], [10.193, 2.912, 16.165], [2.118, 4.212, 22.875], [3.535, 9.475, 22.392], [6.193, 2.407, 19.635], [6.262, 9.467, 22.601], [8.264, 2.46, 20.25], [9.796, 3.982, 20.617], [3.487, 4.215, 24.348], [10.038, 2.46, 23.992], [1.002, 5.961, 22.592], [0.609, 7.764, 17.034], [8.741, 7.714, 24.366], [7.372, 4.214, 22.891], [0.683, 4.211, 24.41], [6.164, 9.374, 19.227], [3.534, 2.462, 22.391], [9.4, 8.887, 18.643], [3.487, 7.716, 24.343], [9.98, 5.914, 18.808], [7.992, 9.466, 19.93], [7.17, 6.002, 18.586], [10.036, 5.96, 23.991], [7.607, 0.663, 20.902], [8.74, 4.213, 24.365], [8.79, 9.472, 22.41], [2.011, 3.362, 16.426], [0.688, 0.711, 24.412], [2.545, 6.578, 18.527], [7.376, 0.715, 22.895], [2.356, 7.722, 20.84], [6.261, 2.464, 22.602], [7.371, 7.715, 22.892], [2.185, 1.289, 20.703], [2.625, 6.33, 14.73], [4.711, 2.003, 14.966], [7.595, 8.238, 16.579], [1.027, 2.969, 18.272], [8.368, 7.067, 10.98], [5.116, 0.251, 14.922], [6.214, 3.798, 14.516], [3.703, 1.604, 18.331], [9.461, 8.654, 16.582], [2.663, 10.07, 12.356], [2.467, 1.329, 12.372], [1.09, 8.361, 19.126], [2.676, 0.146, 17.323], [9.571, 10.488, 16.246], [0.594, 1.893, 13.781], [6.46, 6.658, 16.575], [0.886, 9.999, 13.361], [2.334, 4.118, 20.761], [6.215, 6.422, 14.68], [3.119, 9.459, 18.924], [3.612, 10.039, 14.129], [6.831, 0.246, 11.645], [4.971, 10.385, 16.752], [9.813, 4.749, 17.248], [0.699, 1.049, 9.709], [6.041, 2.475, 17.109]]}, "run_times": ["melt and quench of 2 cells with the learned potential PET-MAD, 64 runs (170 atoms): 2,797 to 6,468 s each on 4 vCPUs (AMD EPYC, Intel Xeon).", "r²SCAN relaxation in VASP, 127 runs (170 atoms): 1,144 to 11,300 s each on 16 vCPUs (AMD EPYC, Intel Xeon).", "HSE06 single point in VASP, 4 runs (170 atoms): 1,618 to 2,633 s each on 16 vCPUs (AMD EPYC)."]}